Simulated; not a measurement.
{"formula": "Sr3Mn2O6", "space_group": "R-3c", "property": "relaxed structure and formation energy", "method": {"name": "r²SCAN+U (U = 1.7 eV on Mn)", "program": "dft", "known_error": "On oxides and halides with a U in our tests, it missed measured formation enthalpies by 0.03 eV per atom and volumes by 1% on average. Its competing phases and elements may have used one too. Put on one zero, their energies agreed within 0.13 meV per atom in nine of ten, but about one magnetic run in fifty ended in another state."}, "notes": ["A learned potential took the relaxation's first steps, and DFT finished it. No distortion of lower symmetry was looked for, except any that an order of spins or orbitals brings, so the crystal may be unstable against one.", "The hull is built from a list of measured and predicted phases of these elements, in the same method. Most of those were relaxed by a learned potential and then loosely by DFT, which in a few left the potential's cell as it was.", "The energies of the metals with a U, and of O₂, F₂ and Cl₂, each have a shift that is fitted to measured formation enthalpies.", "A label such as Mn1 counts that element's sites, in the structure's order.", "The formation energy is relative to fcc Sr (ferromagnetic in r²SCAN, unlike the real metal; the moments lower that metal by about 8 meV per Sr atom), Mn's fitted energy and O₂'s fitted energy.", "In our tests on oxides, the gap in r²SCAN with a U missed measured ones by 0.5 eV on average, and was about as often too wide as too narrow.", "r²SCAN+U can choose the wrong magnetic order, or give one to a crystal that really has none."], "caution": "Some of these results are doubtful; see the notes after them.", "structure": {"cell": {"a": 9.598, "c": 10.99}, "sites": [["Sr", "18e", 0.3626, 0, 0.25], ["Mn", "6a", 0, 0, 0.25], ["Mn", "6b", 0, 0, 0], ["O", "36f", 0.0198, 0.1696, 0.394]], "relaxed_in": "r²SCAN+U (U = 1.7 eV on Mn)", "before_relaxation": {"source": "a guess, made by putting other elements into another crystal's structure, and relaxing or resizing it with learned potentials", "space_group": "R-3c", "cell": {"a": 9.597, "c": 10.971}, "sites": [["Sr", "18e", 0.3629, 0, 0.25], ["Mn", "6a", 0, 0, 0.25], ["Mn", "6b", 0, 0, 0], ["O", "36f", 0.0187, 0.1683, 0.3937]]}}, "values": {"formation_energy_eV_per_atom": -2.7, "energy_above_hull_meV_per_atom": 4, "band_gap_eV": 1.91, "gap_is_direct": false, "least_direct_gap_eV": 2.35, "density_g_per_cm3": 5.33, "volume_Å3_per_atom": 13.28, "magnetic_order": "ferrimagnetic", "kind_of_order_is_decided_in_this_method": false, "net_moment_μB_per_formula_unit": 2.0, "dimensions_of_bonding": 3, "is_polar": false, "nearest_neighbours_Å": {"Mn–O": 1.93, "Sr–O": 2.52}, "neighbours": {"Sr": "8 O at 2.52 to 2.71 Å", "Mn1": "6 O at 2.21 Å [distorted MnO₆ trigonal prism]", "Mn2": "6 O at 1.93 Å [MnO₆ octahedron]", "O": "2 Mn at 1.93 and 2.21 Å (83° apart) and 4 Sr at 2.52 to 2.71 Å"}, "shortest_distances_of_other_pairs_Å": {"Mn–Mn": 2.75, "Sr–Mn": 3.2, "Sr–Sr": 3.57}, "lowest_mixture_of_other_formulas": [{"formula": "Sr4Mn2O7", "space_group": "P2_1/c", "share_of_atoms": 0.591, "formation_energy_eV_per_atom": -2.769, "structure_is_by_analogy": true}, {"formula": "Sr2Mn2O5", "space_group": "Pbam", "share_of_atoms": 0.409, "formation_energy_eV_per_atom": -2.611, "structure_is_from": "the Materials Project"}], "energy_above_that_mixture_meV_per_atom": 4}, "notes_on_the_results": {"notes": ["Through its 8 O, Sr shares faces with 4 Sr and 2 Mn, edges with 4 Sr and 3 Mn, and corners with 4 Sr and 4 Mn. Through its 6 O, Mn1 shares faces with 2 Mn, edges with 9 Sr, and corners with 6 Sr. Through its 6 O, Mn2 shares faces with 6 Sr and 2 Mn, and corners with 6 Sr.", "Another structure of this formula, one built by analogy with a form of Sr₃Fe₂O₆, in space group I4/mmm, lies 23 meV per atom above the crystal.", "The relaxed crystal is itself among the listed phases, one built by analogy with a form of Sr₃Co₂O₆.", "The magnetic order is undecided, since the lowest states are too close to rank with confidence.", "Occupations of the d shells' natural orbitals, out of 1 for each spin, with U = 1.7 eV on Mn: Mn1, majority 0.99 × 4, 0.98 and minority 0.10 × 2, 0.04 × 3; Mn2, majority 0.99 × 3, 0.50 × 2 and minority 0.32 × 2, 0.14 × 2, 0.13.", "The band gap runs from the top of the valence bands at a point near k = (0.14, 0.05, 0.92) in the majority spin to the bottom of the conduction bands at a point near k = (0.33, 0, 0.58) in the other. At their nearest, the two edges' k-points lie 0.23 Å⁻¹ apart. The least direct gap within one spin lies at the zone-boundary point k = (0.5, 0.5, 0). Here k is in the reciprocal axes of the conventional cell."]}, "run_times": {"relaxation_and_ground_state": ["The learned potential PET-OMat, first guess at the structure, which DFT may not use (22 atoms): 10 s on 4 vCPUs (AMD EPYC).", "r²SCAN+U single point, 7 runs (22 atoms, spin-polarised): from 11 s (3×3×3 k-mesh, light settings) to 18 s (32 k-points) on 4 vCPUs (AMD EPYC), summing to 97 s.", "r²SCAN+U single point, 7 runs (spin-polarised): from 9 s (44 atoms, 10 k-points, light settings) to 50 s (44 atoms, 64 k-points) on 16 vCPUs (AMD EPYC), summing to 2.2 min.", "r²SCAN+U relaxation, 3 runs (spin-polarised, 5 steps): from 12 s (22 atoms, 32 k-points) to 31 s (44 atoms, 16 k-points) on 16 vCPUs (AMD EPYC), summing to 55 s.", "r²SCAN+U single point with band energies, 2 runs (22 atoms, 128 k-points, bands at 44 k-points, spin-polarised): 21 to 22 s each on 16 vCPUs (AMD EPYC).", "Together these used 69 vCPU-minutes."]}}